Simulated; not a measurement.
{"formula": "Ba7Pt5", "space_group": "C2/m", "property": "plasma frequency and Fermi velocity", "method": {"name": "r²SCAN", "program": "The DFT code and BoltzTraP2 26.3.1", "known_error": "In our tests on 28 metals, its plasma frequencies missed the measured ones by 13% in the median and were mostly too high, most of all in the magnets Fe and FeSn, at 1.7 and 2.6 times the measured."}, "notes": ["BoltzTraP2 interpolated the bands from 3036 irreducible k-points. The sums over the Fermi surface are at 300 K, without spin–orbit coupling. The plasma frequency is Drude's, unscreened. All electrons are taken to have one mean free path λ, which isn't calculated. Correlations that make electrons heavier are left out."], "values": {"plasma_frequency_eV": 2.37, "rms_fermi_velocity_1e5_m_per_s": 4.0, "resistivity_times_mean_free_path_1e-16_ohm_m2": 36.6, "lowest_plasma_frequency_eV": 2.01, "highest_plasma_frequency_eV": 2.67, "resistivity_times_mean_free_path_along_best_axis_1e-16_ohm_m2": 30.9, "resistivity_times_mean_free_path_along_worst_axis_1e-16_ohm_m2": 45.9}, "structure": {"cell": {"a": 14.926, "b": 4.433, "c": 13.352, "beta": 105.46}, "sites": [["Ba", "2a", 0, 0, 0], ["Ba", "4i", 0.1551, 0, 0.549], ["Ba", "4i", 0.2383, 0, 0.8568], ["Ba", "4i", 0.4597, 0, 0.7157], ["Pt", "2d", 0, 0.5, 0.5], ["Pt", "4i", 0.1942, 0, 0.313], ["Pt", "4i", 0.3835, 0, 0.0741]], "relaxed_in": "r²SCAN", "starting_structure": "a calculated one from the Alexandria database"}, "ground_state": {"method": "r²SCAN", "program": "dft", "energy_above_hull_meV_per_atom": 35, "magnetic_order": "none"}, "notes_on_the_results": {"notes": ["The plasma frequency is 2.67 eV at 4° from a, 2.37 along b and 2.01 at 4° from the normal to the ab plane, with a root mean square of 2.37. On their own k-mesh, these sums have 0.48 states per eV and atom at the Fermi level.", "The resistivity times λ is 30.9 × 10⁻¹⁶ Ω m² at 3° from a, 35.9 along b and 45.9 at 3° from the normal to the ab plane, with a harmonic mean of 36.6."]}, "run_times": {"this_property": ["r²SCAN single point with band energies, 11 runs (12 atoms, 120 k-points): from 13 s (bands at 59 k-points) to 63 s (bands at 1,012 k-points) on 16 vCPUs (AMD EPYC), summing to 8.0 min.", "BoltzTraP2, band interpolation and Boltzmann transport, 5 runs (12 atoms, 5 bands): from 2 s (59 irreducible k-points) to 51 s (3,036 irreducible k-points) on 4 vCPUs (AMD EPYC), summing to 63 s.", "Together these used 2.2 vCPU-hours."]}}